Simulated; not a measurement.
{"fragment": "H", "formula": "H", "covered_by": "(EtCp)*, 2 in the cell, or 1.2 a nm²", "abbreviations": {"EtCp": "ethylcyclopentadienyl, C7H9"}, "face": "Ir(111)", "about": "Part of a network of reactions for the thermal atomic layer deposition of Ir on itself. The slab was cut from the crystal at rev-vdW-DF2's lattice (a = 3.859 Å), and is 11.1 Å thick, with its lowest 67% of atoms held. In rev-vdW-DF2's tests of this slab with Cl, CO and an adatom, a finer k-mesh than the energies' moved an energy of adsorption by up to 0.02 eV (1.0%), a wider cell (where the site was the same) by 0.05 eV (2.3%), and more held layers by 0.06 eV (2.9%), where the percentages are of those energies' mean size.", "method": "Plane-wave PAW DFT in our DFT code. rev-vdW-DF2 made the structures and vibrations, from starts that learned potentials proposed, and r²SCAN+rVV10, optB88-vdW and RPBE are single points on those structures. optB88-vdW is close kin to rev-vdW-DF2, so their agreement shows little. RPBE has no dispersion, so it binds large fragments too weakly, to the slab and to each other. A star marks what is adsorbed. Energies are electronic, with no zero-point energy unless they say so. PET-MAD ran with D3 dispersion. The slab is Ir150, with its lowest 100 atoms held, in a cell of 1.61 nm² by 30 Å, with a dipole correction. Its k-mesh is 2×2 shifted for structures and 3×3 shifted for energies, which are extrapolated from a Gaussian smearing of 0.2 eV. Each energy had a search for lower electronic states. rev-vdW-DF2's also tested for a magnet, and the other methods have spin only where it found one. In a bond or a structure the slab's atoms are marked (s) and the layer's (l), and z is from the slab's highest atom under the layer alone. Atoms count as bonded within 1.22 times the sum of their covalent radii plus 0.1 Å, and hollows of different stacking aren't told apart. Wavenumbers are with the slab held still, so by the reduced mass the stretch of a bond to one of its atoms is too low, by up to about half where that atom is much the lighter. The layer is held still too, so the stretch of a heavy atom's bond to one of its light atoms can be several times too low. The layer's copies are spectators, and whatever the equation names is added to them. Every structure has that same count, which stay whole on the slab but are arranged anew, and its energy is taken against the layer alone, as its own search arranged it, which needn't be the lowest way. What is added can squeeze the spectators into the rest of a small cell, which can cost more than on a wide face at this coverage. Only a metal atom that is added, bare or in a complex, may bond to spectators, and not if one of its ligands is their like. Any other bond to one counts as another species, and so as another step. Whether such a layer would form, or last at a process's temperature, isn't tested here.", "the_layer_alone_in_rev-vdW-DF2": {"copies_by_their_bonds": {"C to 1 Ir (×5)": 2}}, "known_errors": ["Against 9 binding energies of H, O and small molecules on Ru, Rh and Ir, derived from measurements, the mean absolute error was 0.33 eV (29% of the mean size) in rev-vdW-DF2, 0.49 (43%) in r²SCAN+rVV10, 0.33 (29%) in optB88-vdW and 0.29 (25%) in RPBE. In rev-vdW-DF2, all of them were too strong. RPBE's error is mostly that of NH₃ and two alkanes, which it binds too weakly or not at all. In rev-vdW-DF2, 7 differences between them of over 0.2 eV (0.61 on average) were 25% off, and 100% had the right sign. So rev-vdW-DF2 missed our pass mark (0.2 eV and 25%, with differences under 50% off and 85% right in sign). Trends between faces are barely tested. No measured case had a halogen, a precursor or a large ligand, or was on Mo or a compound.", "That check is of clean faces. Among spectators only two values were checked, water's binding among O on Ru and CO's barrier to burning among O on Rh (with 0.44 of a layer, against the measured 0.5), and the mean absolute error was 0.18 eV (20% of the mean size) in rev-vdW-DF2, 0.33 (37%) in r²SCAN+rVV10, 0.18 (21%) in optB88-vdW and 0.27 (30%) in RPBE. These are too few for a pass.", "A lower arrangement may exist. A fragment that is no step's reactant has seldom had such a start.", "Of 161 random states and tops on covered faces, a search twice as long from another seed found one lower by over 0.1 eV for 29 (18%), by 1.12 eV at most, and only a higher one for 25. It found one for 1 of the 2 that had none.", "In 14 random cases with no spin in the narrower cells, VASP's r²SCAN+rVV10 gave the saddles' heights over their two ends within 0.008 eV of this program's on average (1.0% of their mean size), and 0.04 eV at worst."], "search": "The learned potential PET-MAD relaxed 56 starts, and then 32 changes to the lowest. Another learned potential relaxed the lowest again. DFT relaxed 4 of the proposed structures.", "reaction": "0.5 H2(g) → H*", "its_energy_eV": {"covered": {"rev-vdW-DF2": -0.35, "r²SCAN+rVV10": -0.46, "optB88-vdW": -0.28, "RPBE": -0.21, "range": "0.25 eV, 77% of their mean size (0.18 eV without RPBE)", "signs": "agree"}, "clean": {"rev-vdW-DF2": -0.5, "r²SCAN+rVV10": -0.62, "optB88-vdW": -0.47, "RPBE": -0.37}}, "rise_from_the_clean_face_eV": {"rev-vdW-DF2": 0.16, "r²SCAN+rVV10": 0.16, "optB88-vdW": 0.2, "RPBE": 0.16, "range": "0.04 eV, 24% of their mean size (0.04 eV without RPBE)", "signs": "agree"}, "in_rev-vdW-DF2": {"bonded": "H to 3 Ir", "bonded_on_the_clean_face": "H to 1 Ir", "bonds_to_the_slab_Å": {"H1–Ir(s)": [1.89, 1.91, 1.91]}, "bader_charge_e": -0.14, "work_function_eV": {"the_layer_alone": 4.25, "with_it": 4.23}, "wavenumbers_cm-1": "570 594 1127", "to_the_nearest_spectators_Å": ["H1–H(l) 4.48", "H1–H(l) 4.51"], "structure_Å": "H1 0.00 0.00 0.81; Ir(s) 0.01 -1.61 -0.21; Ir(s) -1.38 0.79 -0.21; Ir(s) 1.41 0.79 -0.22; H(l) -4.15 0.96 2.21; H(l) 0.69 4.19 2.33"}, "notes": ["Some of the clean face's values are from a cell of another width."], "run_times": ["a search for a fragment's layers with the learned potential PET-MAD (262 atoms): 4,219 s on 16 vCPUs (AMD EPYC).", "anneals by molecular dynamics, and relaxations with a learned potential, and not DFT (182 atoms): 118 s on one shared H100.", "relaxations with a learned potential, and not DFT, 2 runs (182 to 183 atoms): 1 to 2 s each on one shared H100.", "rev-vdW-DF2 relaxation of a slab in our DFT code, 9 runs (182 to 183 atoms): 279 to 1,643 s each on 16 vCPUs (AMD EPYC, Intel Xeon).", "a run of our DFT code that needed more memory, 4 runs (182 to 183 atoms): 237 to 380 s each on 16 vCPUs (AMD EPYC, Intel Xeon).", "rev-vdW-DF2 single point on a slab in our DFT code, with a search for lower electronic states, 4 runs (182 to 183 atoms): 706 to 2,561 s each on 32 vCPUs (AMD EPYC, Intel Xeon).", "a search for a fragment's poses with the learned potential PET-MAD (151 atoms): 114 s on 16 vCPUs (AMD EPYC).", "a search for a fragment's poses among spectators with the learned potential PET-MAD (183 atoms): 368 s on 16 vCPUs (AMD EPYC).", "r²SCAN+rVV10 single point on a slab in our DFT code, with a search for lower electronic states, 2 runs (182 to 183 atoms): 803 to 852 s each on 16 vCPUs (AMD EPYC, Intel Xeon).", "optB88-vdW single point on a slab in our DFT code, with a search for lower electronic states, 2 runs (182 to 183 atoms): 317 to 929 s each on 16 vCPUs (AMD EPYC, Intel Xeon).", "RPBE single point on a slab in our DFT code, with a search for lower electronic states, 2 runs (182 to 183 atoms): 271 to 388 s each on 16 vCPUs (AMD EPYC, Intel Xeon).", "rev-vdW-DF2 single point on a slab in our DFT code, with a search for lower electronic states (182 atoms): 318 s on 16 vCPUs (Intel Xeon).", "rev-vdW-DF2 force constants of an adsorbate by finite differences in our DFT code (183 atoms): 1,108 s on 16 vCPUs (Intel Xeon)."]}